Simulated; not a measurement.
{"formula": "Na2SO4", "space_group": "Fddd", "property": "the electronic and static permittivities, Born charges and optical vibrations at Γ", "method": {"name": "the dielectric response, starting from the crystal as relaxed in revPBE+D3", "program": "our DFT code", "run_in": "revPBE+D3", "as_run": ["Our DFT code calculated the response to a field and the vibrations at Γ by perturbation theory in revPBE+D3, for the relaxed crystal."], "by_quantity": ["birefringence: revPBE+D3, of the electrons alone, at long wavelengths; in size", "refractive index: revPBE+D3, of the electrons alone, at long wavelengths"], "in_general": "Perturbation theory gives the electronic permittivity and, except in most magnets, the Born charges. Where it can't take the ground state's functional, another stands in. Harmonic vibrations give the ions' part. Against measurements, r²SCAN's electronic permittivity was typically 5% off (HSE06's 2%), at worst 31% high or 66% low, and the top frequency 3%. Across 120 crystals, r²SCAN's static permittivity was typically 4% off below 20, and 21% above. Our DFT code gives the electrons' response and force constants. A repeat uses VASP. Our own scripts take slopes where runs give only forces or Berry phases, impose symmetry and sum rules, find the modes, and apply Gonze and Lee's formulas."}, "notes": ["Our DFT code calculated the response to a field and the vibrations at Γ by perturbation theory in revPBE+D3, for the relaxed crystal."], "structure": {"origin_choice": 2, "cell": {"a": 5.888, "b": 9.772, "c": 12.376}, "sites": [["Na", "16f", 0.125, 0.4415, 0.125], ["S", "8a", 0.125, 0.125, 0.125], ["O", "32h", 0.0219, 0.2845, 0.4434]], "relaxed_in": "revPBE+D3", "starting_structure": "a measured one from the Crystallography Open Database"}, "values": {"electronic_permittivity": 2.25, "static_permittivity": 5.4, "refractive_index": 1.498, "birefringence": 0.015, "lowest_optical_vibration_at_Γ_in_cm⁻¹": 83, "highest_vibration_at_Γ_without_the_longitudinal_shift_in_cm⁻¹": 1108, "highest_vibration_at_Γ_with_the_longitudinal_shift_in_cm⁻¹": 1157}, "notes_on_the_results": {"notes": ["Electronic permittivity ε∞, with the ions held: 2.23 along a, 2.27 along b and 2.24 along c, with a mean of 2.25. Well below the gap and above the vibrations, the mean gives a refractive index of 1.498, and the birefringence is 0.015.", "Born charges in e, as means over directions: Na +1.12, S +3.10, O −1.34 (principal values −2.08, −1.01 and −0.92).", "Static permittivity, with the ions free and the cell held: 5.40 along a, 6.64 along b and 4.15 along c, with a mean of 5.40. Of the 3.15 that the ions add to the mean, 0.87 comes from the vibration at 188 cm⁻¹ (kinetic energy 65% Na and 26% O), 0.75 from that at 143 cm⁻¹ (63% O and 33% Na) and 0.55 from that at 191 cm⁻¹ (61% O and 34% Na). The polar vibrations' mean frequency, weighted by what each adds and taken over inverse squares, is 190 cm⁻¹.", "Optical vibrations at Γ, without the longitudinal shift, run from 83 to 1108 cm⁻¹, and number 39. The lowest one's kinetic energy is 46% Na, 42% O and 12% S, and the highest one's 55% O and 45% S. With the field that a long polar wave brings, the highest frequency in any direction is 1157 cm⁻¹."]}, "run_times": {"this_calculation": ["Our DFT code, revPBE+D3 DFPT Γ-point phonons, permittivity and Born charges with their ground state (14 atoms, 63 k-points): 84 s on 16 vCPUs (Intel Xeon)."]}}